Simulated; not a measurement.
{"film": "amorphous In–Ga–Zn oxide (In:Ga:Zn = 1:1:2)", "defect": "one added H", "method": "Plane-wave PAW DFT in VASP 6.6.1, with the potentials In_d, Ga_d_GW, Zn, O and H, at 450 eV, in a periodic amorphous cell of about 72 metal atoms, made self-consistent at the one k-point (¼, ¼, ¼). Each run begins with a rough one in PBEsol, which in a charged cell gives a BRMIX warning, as it starts from neutral atoms. Every run is a single point at a structure that r²SCAN relaxed in our DFT code, in a cell that a learned potential had quenched. A defect's structure is a minimum from a search about one site. It needn't be the lowest there, nor its charge the stable one. The cell has one defect for about 100 O, and a uniform background cancels any charge. Its O are matched to the perfect film's by the least movement, which also names any vacant site, and a distance from the defect is from the nearest of that site and its H. r²SCAN and LAK are meta-GGAs, and HSE06 is a screened hybrid. A quadrupole coupling, as NMR sees it, is C_Q = eQV_zz/h, where V_zz is the largest principal value in size of the electric field gradient at the nucleus, with the atoms at rest and no spin. η is that tensor's asymmetry, from 0 to 1, and near 1 the sign of C_Q means little. Q is 2.85783 for ²H, −25.58 for ¹⁷O, 772 for ¹¹⁵In, 107 for ⁷¹Ga and 122 for ⁶⁷Zn, in mb (Pyykkö, Mol. Phys. 116, 1328, 2018), the last good to 8%. The cores are frozen, so their polarisation is left out. The atoms described are any H, any hydroxyl's O, the nearest metal to any H on metal and, where electrons are trapped, the nearby metal or pair of metals whose spheres gain most s electrons in r²SCAN. Beside an H, those must also match the metals that hold the electrons in our DFT code. If that leaves no O or no metal, the most changed one is added, which is that within 4 Å whose 1s level the defect moves most, up or down. In, Ga and Zn count as bonded to O within 2.65, 2.35 and 2.5 Å, and to H within 2.45, 2.2 and 2.25, and H to O within 1.3.", "film's_making": "The film is modelled by 8 cubic, periodic and stoichiometric cells of 162 atoms, with no surface and no hydrogen of their own. A learned potential cooled each from a melt, at 30 K/ps from 1,900 to 700 K, at no pressure. Most compositions were cooled more slowly, but those like this one then tend to crystallise. r²SCAN relaxed the cells to zero pressure, though a cube keeps a shear stress of about 1 GPa, and aged them: it put a vacancy (neutral, and +2) or a proton at each O, or a hydride beside each metal atom, relaxed, undid that and relaxed again, and kept any form that was over 0.04 eV lower with no O–O or metal–metal bond. A wider search can still find lower ones. A sputtered or ALD film isn't made so, and its structure may differ.", "known_errors": "Against PySCF's r²SCAN with all electrons in 11 small molecules, the gradients at In, Ga and Zn were on average 10 to 12% too small with the usual potentials, and 2 to 4% with semicore ones, which free the next s and p shells. With either they were about 4% too small at O, and 3% too large at H. In four cells of amorphous InGaZnO₄, semicore potentials raised In's by 10%, Ga's by 9% and Zn's by 4%. No value here is corrected for that. In five defects' cells with the usual potentials, a cutoff of 600 eV or four k-points moved an element's in r²SCAN by under 1% on average. No larger cell was tried, and no second code has repeated a film.", "lab_check": "Against seven measured couplings of Zn, Ga and O in crystalline oxides and hydroxides, r²SCAN's median miss was 20%, which misses our bar of 15%, LAK's 20% and HSE06's 18%. r²SCAN's were 20 to 26% too small at three Ga, 43% at the one Zn, and up to 17% too large at three O. With semicore potentials, which we tried afterwards, its median miss was 18%. We found none at In or H, or in a film.", "series": "Quadrupole couplings: added H atoms in amorphous In–Ga–Zn oxide (In:Ga:Zn = 1:1:2)", "cell": {"name": "cell 6, site 120", "atoms_with_no_defect": "In18 Ga18 Zn36 O90", "side_Å": 12.8, "film's_density_g/cm³": 5.67}, "charge": "−1", "hydrogen_is": "H on metal", "atoms_within_4_Å_of_the_defect_or_described_below,_by_their_numbers_in_this_cell,_xyz_in_Å": "H 162: 0.00 0.00 0.00; Zn 66: -1.53 0.70 -0.11; In 10: 1.87 0.25 0.81; Zn 54: -0.57 -1.84 1.32; O 146: 0.69 -0.66 2.32; O 85: 2.20 0.42 -1.24; O 159: -0.45 2.18 -1.32; Ga 18: 0.79 1.09 -2.23; O 103: -0.71 -2.50 -0.71; O 76: -2.29 -1.00 1.06; O 145: 1.09 2.25 1.55; O 113: -1.77 1.73 1.62; O 160: -0.35 -0.12 -3.05; In 7: -0.27 1.12 2.94; O 120: -2.79 -0.14 -1.54; O 129: 2.56 -1.97 0.32; Zn 45: -2.68 -1.95 -0.60; Zn 69: -0.10 -2.12 -2.65; Zn 40: 2.73 -1.46 -1.56; Zn 59: 0.14 3.51 0.04; Ga 28: -2.12 0.40 -3.20", "about_this_form": ["This form came from a search for H on metal, which usually isn't the lowest at this charge: in r²SCAN a hydroxyl beside a metal–metal bond is often lower."], "nuclei": [{"nucleus": "²H of atom 162", "is": "an H on metal", "neighbours_(and_how_many_O_each_metal_has)": "Zn at 1.68 Å (4 O), In at 2.05 Å (5 O); nearest O at 2.50 and 2.56 Å", "C_Q_MHz": {"r²SCAN": 0.053, "LAK": 0.055, "HSE06": 0.056}, "η": {"r²SCAN": 0.1, "LAK": 0.1, "HSE06": 0.09}}, {"nucleus": "¹⁷O of atom 159", "is": "the most changed O within 4 Å", "neighbours_(and_how_many_O_each_metal_has)": "Ga at 1.88 Å (4 O), Zn at 1.99 Å (5 O), Zn at 2.18 Å (4 O), In at 2.23 Å (6 O)", "from_the_defect_Å": 2.59, "in_the_perfect_film": "Ga at 1.88 Å (4 O), Zn at 2.02 Å (5 O), Zn at 2.07 Å (5 O), In at 2.31 Å (6 O)", "moved_from_there_Å": 0.18, "in_the_perfect_film_in_r²SCAN": {"C_Q_MHz": -1.86, "η": 0.96}, "C_Q_MHz": {"r²SCAN": 2.89, "LAK": 2.75, "HSE06": 3.02}, "η": {"r²SCAN": 0.78, "LAK": 0.76, "HSE06": 0.82}}, {"nucleus": "⁶⁷Zn of atom 66", "is": "the nearest metal to an H on metal", "neighbours": "O at 2.03, 2.08, 2.18 and 2.20 Å; H at 1.68 Å; nearest metal Zn at 2.94 Å", "from_the_defect_Å": 1.68, "in_the_perfect_film": "O at 2.05, 2.06, 2.07, 2.09 and 2.10 Å; nearest metal In at 2.94 Å", "moved_from_there_Å": 0.45, "in_the_perfect_film_in_r²SCAN": {"C_Q_MHz": 18.9, "η": 0.09}, "C_Q_MHz": {"r²SCAN": 5.6, "LAK": 6.0, "HSE06": 5.9}, "η": {"r²SCAN": 0.53, "LAK": 0.47, "HSE06": 0.41}}], "other_atoms_within_4_Å": {"columns": "the atom (and its neighbours), its distance from the defect in Å, C_Q in MHz in the perfect film in r²SCAN, the same here in r²SCAN, LAK and HSE06, and η here in r²SCAN", "rows": ["In 10 (5 O and 1 H, was 5 O) 2.05 -250 -235 -231 -246 0.88", "Zn 54 (4 O) 2.34 23.9 21.4 21.9 21.9 0.95", "O 146 (In2Zn2) 2.50 -1.18 -2.10 -1.97 -2.22 0.37", "O 85 (InGaZn) 2.56 5.19 4.70 4.43 4.83 0.58", "Ga 18 (4 O) 2.60 -11.0 -12.6 -12.5 -13.0 0.44", "O 103 (Zn4) 2.70 -2.15 -2.28 -2.21 -2.30 0.62", "O 76 (InZn3) 2.71 -2.40 -2.84 -2.69 -2.99 0.83", "O 145 (In2GaZn) 2.94 -2.62 2.68 2.55 2.79 0.67", "O 113 (In2Zn2) 2.96 -2.28 1.84 1.79 -1.93 0.94", "O 160 (Ga2Zn) 3.07 5.85 5.96 5.62 6.08 0.36", "In 7 (5 O) 3.16 -187 -167 -164 -180 0.45", "O 120 (GaZn3) 3.19 -1.59 -1.55 -1.46 -1.66 0.91", "O 129 (In2Zn2) 3.25 -3.45 -3.61 -3.40 -3.83 0.53", "Zn 45 (5 O) 3.37 -18.8 -21.8 -22.2 -22.4 0.18", "Zn 69 (4 O) 3.39 -9.2 -7.8 -7.8 -8.1 0.63", "Zn 40 (4 O) 3.47 -20.7 -16.5 -16.6 -17.3 0.52", "Zn 59 (5 O) 3.52 30.9 32.1 33.0 32.4 0.66", "Ga 28 (4 O) 3.86 -13.9 -15.2 -15.2 -16.0 0.05"]}, "run_times": ["r²SCAN ground state, with core levels and field gradients, in VASP, 2 runs (162 to 163 atoms): 565 to 575 s each on 16 vCPUs (AMD EPYC, Intel Xeon).", "LAK ground state, with core levels and field gradients, in VASP (163 atoms): 631 s on 16 vCPUs (Intel Xeon).", "HSE06 ground state, with core levels and field gradients, in VASP (163 atoms): 3,187 s on 16 vCPUs (AMD EPYC)."]}